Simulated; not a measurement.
{"formula": "Zr6RhIn2", "space_group": "P-62m", "property": "magnetic ground state among collinear orders", "method": {"name": "r²SCAN", "program": "dft", "known_error": "On metals with no moment on V to Ni or in an f shell in our tests, it told rightly whether a magnet has a net moment or is an antiferromagnet in 4 of 7, gave moments to 7 of 18 that have no magnetic order, and made weak magnets' moments several times too large. Its competing phases and elements may have used any of our builds. Put on one zero, their energies agreed within 0.13 meV per atom in nine of ten, but about one magnetic run in fifty ended in another state."}, "notes": ["The moments are spins alone, and a site's is that within a sphere whose radius is about 0.4 of its atom's shortest bond.", "A label such as Zr1 counts that element's sites, in the structure's order."], "caution": "Some of these results are doubtful; see the notes after them.", "values": {"magnetic_order": "ferromagnetic", "kind_of_order_is_decided_in_this_method": false, "net_moment_μB_per_formula_unit": 1.31, "magnetisation_T": 0.077, "site_moments_μB": {"Zr1": 0.11, "Zr2": 0.08}, "spin_polarisation_at_fermi_level_percent": -15, "list_of_orders": [{"order": "parallel spins", "energy_meV_per_magnetic_atom": -2.9}, {"order": "no moments", "energy_meV_per_magnetic_atom": 0}]}, "structure": {"cell": {"a": 8.182, "c": 3.419}, "sites": [["Zr", "3f", 0.3954, 0, 0], ["Zr", "3g", 0.7484, 0, 0.5], ["Rh", "1a", 0, 0, 0], ["In", "2d", "1/3", "2/3", 0.5]], "relaxed_in": "r²SCAN", "starting_structure": "a calculated one from the Alexandria database"}, "ground_state": {"method": "r²SCAN", "program": "dft", "energy_above_hull_meV_per_atom": 19}, "notes_on_the_results": {"notes": ["By their coarse meshes of k-points, the list's energies can be several meV off.", "The polarisation is averaged over about 0.1 eV, and is negative since it favours the minority spin.", "The magnetic order is undecided, since the lowest states are too close to rank with confidence. One of them has no moments, and the values are for another. DFT often gives a metal weak moments that the real one lacks, so this one's may not be real.", "No state is clearly lower than this one, of those found from eight collinear starts. The list's distances and energies, per Zr, are from rougher runs with fewer k-points, on the structure relaxed from parallel spins. With the full k-points, and relaxed only where that promised a gain, the best other state lies 2.2 meV per Zr higher. One rougher run, whose opposed spins are slight within the atomic spheres, ended 1.8 meV per Zr above parallel spins, and isn't counted among the other states."]}}